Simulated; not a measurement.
{"step": "CH3N(CH3)CH2CH* → N(CH3)2* + CH2CH*", "face": "CoSi₂(111)", "about": "Part of a network of reactions for the thermal atomic layer deposition of CoSi2 on itself. The slab was cut from the crystal at rev-vdW-DF2's lattice (a = 5.349 Å), and is 10.7 Å thick, with its lowest 50% of atoms held and Si outermost. In rev-vdW-DF2 it had the lowest surface energy of 18 endings of 9 low-index faces that aren't polar, each in its smallest cell, at chemical potentials midway between those of the film's equilibria with its two neighbouring solids. In rev-vdW-DF2's tests of this slab with Cl, CO and an adatom, a finer k-mesh than the energies' moved an energy of adsorption by up to 0.02 eV (1.6%), a wider cell (where the site was the same) by 0.01 eV (1.2%), and more held layers by 0.09 eV (7.5%), where the percentages are of those energies' mean size.", "method": "Plane-wave PAW DFT in our DFT code. rev-vdW-DF2 made the structures and vibrations, from starts that learned potentials proposed, and r²SCAN+rVV10, optB88-vdW and RPBE are single points on those structures. optB88-vdW is close kin to rev-vdW-DF2, so their agreement shows little, and RPBE has no dispersion, so it binds large fragments too weakly. A star marks what is adsorbed. Each fragment is alone in its cell on a clean face, where a film that grows is crowded and rough. Energies are electronic, with no zero-point energy unless they say so. The slab is Co36Si72, with its lowest 54 atoms held, in a cell of 1.12 nm² by 27.5 Å, with a dipole correction. Its k-mesh is 2×2 shifted for structures and 3×3 shifted for energies, which are extrapolated from a Gaussian smearing of 0.2 eV. Each energy had a search for lower electronic states. rev-vdW-DF2's also tested for a magnet, and the other methods have spin only where it found one. Wavenumbers are with the slab held still, so by the reduced mass the stretch of a bond to one of its atoms is too low, by up to about half where that atom is much the lighter. Reactants and products are each at their lowest found, and apart, from runs that aren't among those timed here. Atoms count as bonded within 1.22 times the sum of their covalent radii plus 0.1 Å, and hollows of different stacking aren't told apart.", "search": "The learned potential PET-MAD began 18 scans and 40 guesses with the bonds half made, and refined the lowest, which it also tried at 24 other places. Another learned potential climbed from 32 copies of the lowest tops. DFT tried 1 of the lowest paths, and a lower one may exist. Moves between sites and conformers are taken to be faster than the step. One calculator jumped between all these structures, which is the likely cause of any warning on its trajectory's energy.", "known_errors": ["Against 15 barriers of small molecules on Ru, Rh, Ir and NiAl, derived from measurements (three are those of functionals that match molecular beams, one of them RPBE), the mean absolute error was 0.41 eV (46% of the mean size) in rev-vdW-DF2, 0.50 (55%) in r²SCAN+rVV10, 0.35 (39%) in optB88-vdW and 0.16 (18%) in RPBE. On average rev-vdW-DF2 put the 7 from the gas 0.56 eV (77%) too low, the 5 splittings on the surface 0.29 eV (31%) too low and the 3 recombinations 0.28 eV (22%) too high. In rev-vdW-DF2, 29 differences between them of over 0.2 eV (0.87 on average) were 58% off, and 86% had the right sign. So rev-vdW-DF2 missed our pass mark (0.2 eV and 25%, with differences under 50% off and 85% right in sign). RPBE met it. Trends between faces are barely tested. No measured case had a halogen, a precursor or a large ligand, or was on Mo or a silicide.", "A random 162 steps were searched again on PET-MAD alone, about three times as hard and from another seed. In rev-vdW-DF2 its top was over 0.1 eV lower (about 14% of a typical barrier) in 24, and that much higher in 11. Only 10 of the lower ones were converged saddles that lead to the products, and those were at most 0.5 eV lower.", "As a test of the program alone, VASP made r²SCAN+rVV10 single points on the same structures for 1099 steps of smaller fragments without spin. Its barriers differed from our DFT code's by a mean 0.004 eV (0.6% of their mean size), and by at most 0.03."], "outcome": "In DFT a rough band between a minimum of the reactants and one of the products showed no saddle above both, so the top is the highest minimum on it.", "top_above_the_reactants_eV": {"rev-vdW-DF2": 0.92, "r²SCAN+rVV10": 0.94, "optB88-vdW": 0.81, "RPBE": 0.8, "range": "0.14 eV, 16% of their mean size (0.13 eV without RPBE)"}, "reaction_energy_eV": {"rev-vdW-DF2": 0.1, "r²SCAN+rVV10": -0.05, "optB88-vdW": 0.14, "RPBE": 0.07, "range": "0.19 eV, of values near zero (0.19 eV without RPBE)", "signs": "differ"}, "rates": {"about": "By transition-state theory, at kT/h over the highest in free energy of the top and the two sides, with no tunnelling, diffusion or count of equivalent paths. Where two fragments meet, a constant is per site, and is to be multiplied by both coverages. The adsorbate's atoms vibrate harmonically on a rigid slab, with imaginary modes and those under 50 cm⁻¹ raised to that, which understates the entropy of what is loosely bound.", "°C": [200, 300, 400], "forward": {"rev-vdW-DF2_zero_point_change_to_the_top_eV": -0.14, "rev-vdW-DF2_prefactor_over_the_top_at_300_°C_per_s": "1.2e+15", "log10_rate_constant_per_s": {"rev-vdW-DF2": [6.6, 8.3, 9.5], "r²SCAN+rVV10": [6.3, 8.0, 9.3], "optB88-vdW": [7.7, 9.2, 10.3], "RPBE": [7.8, 9.3, 10.3], "range": [1.5, 1.3, 1.0], "range_without_RPBE": [1.4, 1.2, 1.0]}}, "backward": {"rev-vdW-DF2_zero_point_change_to_the_top_eV": -0.05, "rev-vdW-DF2_prefactor_over_the_top_at_300_°C_per_s": "5.7e+14", "log10_rate_constant_per_s": {"rev-vdW-DF2": [6.5, 8.1, 9.2], "r²SCAN+rVV10": [4.6, 6.5, 7.8], "optB88-vdW": [8.1, 9.4, 10.3], "RPBE": [7.4, 8.8, 9.8], "range": [3.5, 2.9, 2.5], "range_without_RPBE": [3.5, 2.9, 2.5]}}}, "in_rev-vdW-DF2": {"apart": {"CH3N(CH3)CH2CH*": "C to 1 Co and 1 Si; N to 1 Si", "N(CH3)2*": "N to 1 Co and 1 Si", "CH2CH*": "C to 1 Co and 1 Si (×2)"}, "along_the_path": {"before": {"eV_against_the_top_on_the_structures_mesh": -0.91, "parting_C3–N6_Å": 1.51, "bonded": "C to 1 Co and 1 Si; N to 1 Si"}, "top": {"eV_against_the_top_on_the_structures_mesh": 0.0, "parting_C3–N6_Å": 2.81, "bonded": "C to 1 Co and 1 Si; N to 1 Si"}, "after": {"eV_against_the_top_on_the_structures_mesh": 0.0, "parting_C3–N6_Å": 2.81, "bonded": "C to 1 Co and 1 Si; N to 1 Si"}}, "at_the_top": {"bonds_to_the_slab_Å": {"C1–Si(s)": [1.89], "C1–Co(s)": [2.33], "N6–Si(s)": [1.76]}, "own_bonds_Å": {"C1–C3": 1.36, "N6–C7": 1.45, "N6–C11": 1.46}, "bader_charge_e": -1.29, "bader_charges_e": {"C1": -0.72, "C3": -0.02, "N6": -1.37, "C7": 0.33, "C11": 0.34}, "work_function_eV": {"clean": 5.15, "with_it": 4.3}, "d_band_centre_of_the_bonded_atoms_when_clean_eV": -1.26, "largest_move_of_a_slab_atom_Å": 0.17, "wavenumbers_cm-1": "55 89 102 114 135 153 207 237 265 273 283 297 472 514 518 938 942 963 965 1036 1063 1105 1148 1224 1231 1338 1382 1402 1412 1423 1429 1450 1502 2871 2875 2923 2928 3000 3003 3007 3012 3093", "structure_Å": "C1 0.00 0.00 1.48; H2 0.65 -0.79 1.88; C3 -0.37 1.01 2.32; H4 -0.03 1.06 3.35; H5 -1.09 1.77 2.00; N6 1.31 3.21 1.85; C7 0.82 4.33 2.63; H8 1.58 5.13 2.71; H9 0.57 3.99 3.65; H10 -0.08 4.76 2.17; C11 2.41 2.52 2.50; H12 2.09 2.18 3.51; H13 3.29 3.18 2.62; H14 2.71 1.63 1.93; Co(s) 0.90 0.75 -0.53; Si(s) -1.04 -0.44 -0.03; Si(s) 0.93 2.98 0.14"}}, "run_times": ["a search for a fragment's poses with the learned potential PET-MAD (122 atoms): 650 s on 16 vCPUs (AMD EPYC).", "a search for a step's saddles with the learned potential PET-MAD (122 atoms): 2,555 s on 16 vCPUs (AMD EPYC).", "rev-vdW-DF2 search for a saddle and its ends in our DFT code, with the learned potential PET-MAD choosing the steps (122 atoms): 1,242 s on 16 vCPUs (Intel Xeon).", "rev-vdW-DF2 relaxation of a slab in our DFT code (108 atoms): 32 s on 16 vCPUs (AMD EPYC).", "rev-vdW-DF2 single point on a slab in our DFT code, with a search for lower electronic states, 3 runs (108 to 122 atoms): 19 to 322 s each on 16 vCPUs (AMD EPYC).", "r²SCAN+rVV10 single point on a slab in our DFT code, with a search for lower electronic states, 2 runs (108 to 122 atoms): 115 to 717 s each on 16 vCPUs (AMD EPYC, Intel Xeon).", "optB88-vdW single point on a slab in our DFT code, with a search for lower electronic states, 2 runs (108 to 122 atoms): 45 to 79 s each on 16 vCPUs (AMD EPYC, Intel Xeon).", "RPBE single point on a slab in our DFT code, with a search for lower electronic states, 2 runs (108 to 122 atoms): 34 to 206 s each on 16 vCPUs (AMD EPYC, Intel Xeon).", "searches for saddles and their ends with a learned potential, and not DFT (122 atoms): 28 s on one shared H100.", "rev-vdW-DF2 force constants of an adsorbate by finite differences in our DFT code, 3 runs (122 atoms): 362 to 1,689 s each on 16 vCPUs (AMD EPYC, Intel Xeon)."]}